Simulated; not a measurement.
{"formula": "Pd8AgTe2", "space_group": "Cm", "property": "orbital make-up of the electronic states", "method": {"name": "r²SCAN, with Löwdin's projections of the states", "program": "our DFT code", "known_error": "In our tests on 61 crystals, our DFT code and VASP agreed within 0.05 eV on a centre and 1 point on a share nine times in ten, but another choice of orbitals often changes a share by 10 to 60% of itself, and typically moves a centre by 0.1 eV, or by 0.3 for an early metal's d and 0.7 for a metal's p."}, "notes": ["Our DFT code projects the states on free atoms' orbitals, made orthogonal by Löwdin's method, and our own script averages over energy, so counts and shares are approximate.", "A shell's centre is the mean energy of the middle 80% of its filled states, over all its element's atoms, and its marks are the means around their 10% and 90% points. Its count includes its share of the bonds, so a formally empty shell has one too.", "Energies are from the Fermi level, and states are counted down to −12 eV, or −17 for Te 5s and Te 5p. A shell may have gaps between its marks, so its centre is a mean and needn't be a level. Weight in a distant band can pull a mark far out, and the centre too.", "Densities of states are of both spins, and are converged to about 5%, except beside narrow peaks and in dips. Those at the Fermi level are averaged over about 0.1 eV, so beside a steep edge they take in its tail.", "The rest of the states lies in shells that aren't named, such as most elements' outer s, or in no orbital, as between the atoms. Most metals' empty p shells aren't projected on, so their neighbours' counts and shares take in part of that weight.", "These states are calculated without spin–orbit coupling, which would split Te 5p."], "structure": {"cell": {"a": 7.408, "b": 13.129, "c": 4.694, "beta": 124.89}, "sites": [["Pd", "2a", 0, 0, 0], ["Pd", "2a", 0.2479, 0, 0.7435], ["Pd", "4b", 0.0932, 0.3744, 0.9742], ["Pd", "4b", 0.2931, 0.1691, 0.1683], ["Pd", "4b", 0.3114, 0.3046, 0.6789], ["Ag", "2a", 0.5652, 0, 0.4604], ["Te", "4b", 0.0223, 0.1571, 0.383]], "relaxed_in": "r²SCAN", "starting_structure": "a calculated one from the Alexandria database"}, "values": {"filled_shells": {"Pd 4d": {"electrons_per_atom": 9.4, "centre_eV": -2.64, "lower_mark_eV": -4.7, "upper_mark_eV": -1.0}, "Ag 4d": {"electrons_per_atom": 9.9, "centre_eV": -4.0, "lower_mark_eV": -4.8, "upper_mark_eV": -1.9}, "Te 5s": {"electrons_per_atom": 1.7, "centre_eV": -12.86, "lower_mark_eV": -13.5, "upper_mark_eV": -5.4}, "Te 5p": {"electrons_per_atom": 3.9, "centre_eV": -5.33, "lower_mark_eV": -6.8, "upper_mark_eV": -1.1}}, "states_at_the_fermi_level_per_eV_per_atom": 0.51, "mean_states_per_eV_per_atom_in_ranges_from_the_fermi_level": {"−1.5 to 0 eV": 1.21, "−0.3 to 0 eV": 0.53, "0 to 0.3 eV": 0.44, "0 to 1.5 eV": 0.34}, "shares_at_the_fermi_level_percent": {"Pd 4d": 59, "Te 5p": 19, "Te 5s": 3, "Ag 4d": 1, "the rest": 18}, "states_at_the_fermi_level_per_eV_per_atom_of_its_element": {"Pd 4d": 0.41, "Ag 4d": 0.075, "Te 5s": 0.087, "Te 5p": 0.54}}, "ground_state": {"method": "r²SCAN", "program": "our DFT code", "energy_above_hull_meV_per_atom": 40, "magnetic_order": "none"}, "notes_on_the_results": {"notes": ["Within 1.5 eV of the Fermi level the density of states, per eV and atom and averaged over about 0.1 eV, is highest (2.19) at −1.15 eV. Within 1.5 eV of the Fermi level it is lowest (0.14) at +1.40 eV.", "The remaining notes are on the crystal's structure and ground state.", "Another structure of this formula, one from Alexandria in space group C2/m, lies 26 meV per atom below the crystal."]}, "run_times": {"this_property": ["Our DFT code, r²SCAN single point with density of states (11 atoms, 8×8×8 k-mesh, 15×15×15 k-mesh for the density of states): 2.3 min on 16 vCPUs (AMD EPYC)."]}}